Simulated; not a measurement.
{"formula": "CaLaIn", "space_group": "P3m1", "property": "Bader charges", "method": {"name": "r²SCAN, with Bader's analysis of the density", "program": "our DFT code", "known_error": "In our tests on over 100 crystals, our DFT code's and VASP's mean charges of an element differed by 0.01 e in the median, and by about 0.3 e at most, in perchlorates, where our DFT code's match a calculation with all the electrons."}, "notes": ["Sites are numbered by element in the order of the structure's list, and are given only where an element's atoms differ by 0.05 e or more.", "A Bader charge is not an oxidation state: in a salt it's usually smaller, and in an alloy it also counts how the atoms share the space.", "Our own script averages the atoms' charges, and gives any maximum of the density on a bond between two like atoms of a non-metal or metalloid to those atoms.", "Electrons between the atoms, as in an electride, count as an atom's unless the density has a maximum there."], "caution": "The crystal's structure or ground state is in some doubt; see the notes after the results.", "structure": {"cell": {"a": 5.546, "c": 7.312}, "sites": [["Ca", "1a", 0, 0, 0], ["Ca", "1b", "1/3", "2/3", 0.227], ["La", "1a", 0, 0, 0.4904], ["La", "1c", "2/3", "1/3", 0.7832], ["In", "1b", "1/3", "2/3", 0.7318], ["In", "1c", "2/3", "1/3", 0.259]], "relaxed_in": "r²SCAN", "starting_structure": "a calculated one from the Alexandria database"}, "values": {"mean_charges_e": {"Ca": 1.22, "La": 1.02, "In": -2.25}, "charges_of_unlike_sites_e": {"Ca1": 1.18, "Ca2": 1.26, "In1": -2.11, "In2": -2.38}, "mean_basin_volumes_Å3": {"Ca": 17.2, "La": 29.8, "In": 50.4}}, "ground_state": {"method": "r²SCAN", "program": "our DFT code", "energy_above_hull_meV_per_atom": 81, "magnetic_order": "none"}, "notes_on_the_results": {"notes": ["The remaining notes are on the crystal's structure and ground state.", "The crystal lies 81 meV per atom above another structure of this formula, one from OQMD in space group P6_3/mmc.", "The ground state's bands, in r²SCAN, touch or overlap only slightly, and that functional can close a real gap."]}, "run_times": {"this_property": ["Our DFT code, r²SCAN single point with Bader charges (6 atoms, 525 k-points): 21 s on 4 vCPUs (Intel Xeon)."]}}